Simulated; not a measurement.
{"formula": "Ni2Pt8Cu", "space_group": "C2/m", "property": "magnetocrystalline anisotropy and orbital moments", "method": {"name": "r²SCAN with spin–orbit coupling, in the projected form, by second variation, summed by tetrahedra", "program": "dft", "known_error": "On 20 ferromagnetic metals in our tests, given their measured structures and orders, it had the measured easy direction for 16 and the anisotropy constant within a factor of two for 10, but another order can reverse its sign. r²SCAN has no unique form for spins that can tilt. On 60 random magnets with small cells, in the DFT code but with smearing, older PAW data and coarser k-meshes, the spin–orbit part in its multicollinear form, which we trust less, differed from the projected form's by a median of 21%, and had the other sign for 6. In the projected form, second variation came within 10% of self-consistent runs for 56 of the 58 of those that had both."}, "notes": ["The anisotropy field is 2K/M, the magnetic hardness is √(K/μ₀M²), and the bound on the energy product is for a coercivity as large as that field.", "With so heavy an element, second variation can be a third off a self-consistent result.", "The anisotropy is for 0 K, and includes the dipolar energy. We haven't tested the orbital moments against measurements.", "An element's sites are numbered as they come in the structure.", "The remaining notes are on the crystal's structure and ground state.", "r²SCAN can give a metal moments that are too large, or that the real one lacks, and can choose the wrong order."], "structure": {"cell": {"a": 13.859, "b": 3.86, "c": 6.115, "beta": 106.03}, "sites": [["Ni", "4i", 0.2734, 0, 0.3619], ["Pt", "4i", 0.0971, 0, 0.4568], ["Pt", "4i", 0.181, 0, 0.9209], ["Pt", "4i", 0.3584, 0, 0.8022], ["Pt", "4i", 0.4535, 0, 0.2701], ["Cu", "2a", 0, 0, 0]], "relaxed_in": "r²SCAN", "starting_structure": "a calculated one from the Alexandria database"}, "values": {"anisotropy_constant_MJ_per_m3": 1.84, "anisotropy_energy_meV_per_magnetic_atom": 0.9, "easy_axis": "b", "hard_axis": "[401]", "direction_is_clear_of_the_k_point_error": true, "anisotropy_field_T": 17, "magnetic_hardness_parameter": 5.48, "bound_on_the_energy_product_kJ_per_m3": 15, "spin_magnetisation_T": 0.28, "orbital_moments_μB": {"spins along b": {"Ni": 0.002, "Pt1": 0.073, "Pt2": 0.057, "Pt3": 0.063, "Pt4": 0.037, "Cu": -0.006}, "spins along [0.07 0 1]": {"Ni": 0.022, "Pt1": 0.05, "Pt2": 0.039, "Pt3": 0.054, "Pt4": 0.041, "Cu": -0.003}}}, "ground_state": {"method": "r²SCAN", "program": "dft", "energy_above_hull_meV_per_atom": 26, "magnetic_order": "ferromagnetic"}, "notes_on_the_results": {"notes": ["Spin–orbit coupling is added to the collinear state by second variation. In r²SCAN the spin moments within atomic spheres are Ni 1.11, Pt1 0.24, Pt2 0.18, Pt3 0.26, Pt4 0.17 μB.", "The easiest direction is b. Spins along [0.07 0 1] cost 0.90 meV per magnetic atom more, and along [401], the hardest, 1.80. The barrier between the first two is K = 1.84 MJ/m³, to within about 0.11 from the k-points and how they are summed.", "In meV per magnetic atom, the energy along [0.07 0 1] less that along b is made of +0.89 from spin–orbit coupling in second variation with smearing, +0.01 from removing the smearing and +0.00 from the dipolar fields between the atoms (without a sample's shape). Half the change in each element's spin–orbit energy is Ni −0.17, Pt +0.48, Cu −0.03. That splits what two elements cause together equally between them, and would add up to the first part if second order were exact. Here the shares add up to +0.27, which is far from it, so they are at best a rough guide to which element causes the anisotropy.", "Orbital moments are means over a site's atoms, projected on orthogonalised (Löwdin) atomic orbitals, in second variation, and positive where parallel to the atom's spin.", "The dipolar part is summed over the spin density of the run without spin–orbit coupling. It leaves out each atom's field on itself, taking an atom to be all the points that lie nearest to it.", "In its projected form, r²SCAN sees the spin density only along the direction that is being tested, so a tilt of the spins away from that direction has no exchange field.", "The finest k-mesh has 7,290 points. The directions' energies are summed on it by tetrahedra, which have no smearing but converge more slowly with the k-mesh. The density, the spin and orbital moments and the elements' shares have a Gaussian smearing of 0.1 eV. The PAW data and the cutoff, of 627 eV, are the defaults of the DFT code."]}, "run_times": {"this_property": ["r²SCAN single point (11 atoms, 270 k-points, spin-polarised): 88 s on 8 vCPUs (Intel Xeon).", "NumPy and SciPy, dipolar sum over the spin density: 10 s on 8 vCPUs (Intel Xeon).", "r²SCAN single point with force-theorem magnetic anisotropy, continued from the converged state, 2 runs (11 atoms, 270 k-points, spin-polarised): 12 min (2,160-point k-mesh for the non-self-consistent bands) and 26 min (7,290-point k-mesh for the non-self-consistent bands) on 8 vCPUs (Intel Xeon).", "Together these used 5.3 vCPU-hours."]}}